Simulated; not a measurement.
{"formula": "Rb2Ag2SnCl6", "space_group": "C2/m", "property": "effective masses", "method": {"name": "r²SCAN+rVV10 without spin–orbit coupling or phonons, as the bare bands' conductivity masses, averaged over each edge's carriers at 300 K", "program": "The DFT code and BoltzTraP2 26.3.1", "known_error": "In our tests against HSE06 with spin–orbit coupling, r²SCAN's mean masses were 8% off for the electrons of 12 semiconductors and 13% off for the holes of nine, which were mostly too light."}, "notes": ["A carrier's mass is the harmonic mean over directions.", "The distance to the next band is the least at one k-point, among the states within 0.1 eV of the edge.", "Spin–orbit coupling on its heavy atoms can change the masses markedly.", "Coordinates of k are in the reciprocal axes of the conventional cell.", "The remaining notes are on the crystal's structure and ground state.", "r²SCAN+rVV10 puts Cu's and Ag's filled d levels too high, so such a compound's gap is typically 1 to 2 eV too narrow, and can close."], "values": {"electron_mass_mₑ": 0.59, "electron_masses_by_direction_mₑ": {"at 22° from the normal to the ab plane": 0.45, "along b": 0.58, "at 2° from [10−1]": 0.89}, "electron_density_of_states_mass_mₑ": 0.74, "effective_density_of_conduction_states_at_300_K_per_cm3": 1.6e+19, "conduction_bottom_at": "zone-boundary point k = (0, 0, 0.5)", "distance_to_the_next_conduction_band_eV": 0.83, "hole_mass_mₑ": 1.0, "hole_masses_by_direction_mₑ": {"at 8° from the normal to the ab plane": 0.56, "at 8° from a": 1.1, "along b": 3.8}, "hole_density_of_states_mass_mₑ": 1.8, "effective_density_of_valence_states_at_300_K_per_cm3": 6e+19, "valence_top_at": "zone-boundary point k = (0, 0, 0.5)", "distance_to_the_next_valence_band_eV": 0.85}, "structure": {"cell": {"a": 13.979, "b": 7.356, "c": 7.239, "beta": 118.27}, "sites": [["Rb", "4i", 0.2417, 0, 0.6889], ["Ag", "4i", 0.4223, 0, 0.2887], ["Sn", "2a", 0, 0, 0], ["Cl", "4i", 0.2242, 0, 0.123], ["Cl", "8j", 0.0606, 0.257, 0.3221]], "relaxed_in": "r²SCAN+rVV10", "starting_structure": "a calculated one from the Alexandria database"}, "ground_state": {"method": "r²SCAN+rVV10", "program": "dft", "energy_above_hull_meV_per_atom": 141, "magnetic_order": "none"}, "run_times": {"this_property": ["r²SCAN+rVV10 single point with band energies, 5 runs (11 atoms, 30 k-points): from 12 s (bands at 55 k-points) to 27 s (bands at 320 k-points) on 16 vCPUs (Intel Xeon), summing to 1.8 min.", "r²SCAN+rVV10 single point with band energies, 2 runs (11 atoms, 30 k-points): 6 s (bands at 1 k-point) and 14 s (bands at 26 k-points) on 4 vCPUs.", "BoltzTraP2, band interpolation and Boltzmann transport (11 atoms, 2 bands, 569 irreducible k-points): 24 s on 4 vCPUs (AMD EPYC).", "Together these used 31 vCPU-minutes."]}}